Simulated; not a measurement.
{"formula": "C16H11AgN4O3", "space_group": "P-1", "property": "effective masses", "method": {"name": "r²SCAN+rVV10 without spin–orbit coupling or phonons, as the bare bands' conductivity masses, averaged over each edge's carriers at 300 K", "program": "The DFT code and BoltzTraP2 26.3.1"}, "notes": ["A carrier's mass is the harmonic mean over directions.", "The distance to the next band is the least at one k-point, among the states within 0.1 eV of the edge.", "A density-of-states mass gives the effective density of states at 300 K, and can lie under the conductivity mass where a band isn't parabolic.", "Values are capped at 50 mₑ. A heavier mass is only rough, and the interpolation's noise can make it far too light.", "Coordinates of k are in the reciprocal axes of the conventional cell.", "The remaining notes are on the crystal's structure and ground state.", "r²SCAN+rVV10 puts Cu's and Ag's filled d levels too high, so such a compound's gap is typically 0.6 to 1.1 eV too narrow, and can close."], "caution": "Some of these results are doubtful; see the notes after them.", "values": {"electron_mass_mₑ": 2.2, "electron_masses_by_direction_mₑ": {"at 4° from [10−1]": 0.78, "at 30° from a": 18, "at 5° from the normal to the ac plane": "over 50"}, "electron_density_of_states_mass_mₑ": 6.7, "effective_density_of_conduction_states_at_300_K_per_cm3": 4.3e+20, "conduction_bottom_at": "Γ", "distance_to_the_next_conduction_band_eV": 0.18, "hole_mass_mₑ": 45, "hole_masses_by_direction_mₑ": {"at 20° from the normal to the bc plane": 29, "at 12° from c": 41, "at 28° from b": "over 50"}, "hole_density_of_states_mass_mₑ": 14, "effective_density_of_valence_states_at_300_K_per_cm3": 1.3e+21, "valence_top_at": "near k = (0.38, 0.3, 0.42)", "distance_to_the_next_valence_band_eV": 0.27}, "structure": {"cell": {"a": 7.199, "b": 7.305, "c": 14.756, "alpha": 76.96, "beta": 90.22, "gamma": 80.22}, "sites": [["Ag", "2i", 0.1475, 0.1024, 0.0514], ["C", "2i", -0.0051, 0.083, 0.7601], ["C", "2i", 0.05, 0.7544, 0.7881], ["C", "2i", 0.0717, 0.0991, 0.6735], ["C", "2i", 0.1271, 0.7565, 0.7024], ["C", "2i", 0.139, 0.9331, 0.6426], ["C", "2i", 0.2162, 0.9411, 0.5545], ["C", "2i", 0.2768, 0.4504, 0.4846], ["C", "2i", 0.2841, 0.9391, 0.4791], ["C", "2i", 0.2923, 0.4268, 0.3903], ["C", "2i", 0.3459, 0.2497, 0.874], ["C", "2i", 0.3579, 0.934, 0.3961], ["C", "2i", 0.3793, 0.9212, 0.9089], ["C", "2i", 0.433, 0.2522, 0.7907], ["C", "2i", 0.4238, 0.9274, 0.3207], ["C", "2i", 0.4726, 0.9093, 0.8282], ["C", "2i", 0.4952, 0.0785, 0.7654], ["O", "2i", 0.1207, 0.7225, 0.0723], ["O", "2i", 0.2711, 0.4945, 0.1815], ["O", "2i", 0.263, 0.4596, 0.0388], ["N", "2i", 0.0164, 0.0861, 0.1832], ["N", "2i", 0.2194, 0.5576, 0.0974], ["N", "2i", 0.2637, 0.4696, 0.56], ["N", "2i", 0.3144, 0.0878, 0.9314], ["H", "2i", 0.0406, 0.6209, 0.8363], ["H", "2i", 0.0596, 0.7924, 0.2132], ["H", "2i", 0.0812, 0.2381, 0.6305], ["H", "2i", 0.1766, 0.6251, 0.6808], ["H", "2i", 0.1851, 0.3486, 0.3739], ["H", "2i", 0.2989, 0.38, 0.8971], ["H", "2i", 0.4314, 0.3471, 0.3822], ["H", "2i", 0.3535, 0.7932, 0.9571], ["H", "2i", 0.2729, 0.5654, 0.3414], ["H", "2i", 0.4523, 0.3859, 0.7459], ["H", "2i", 0.4727, 0.2289, 0.1856]], "relaxed_in": "r²SCAN+rVV10", "starting_structure": "a measured one from the Crystallography Open Database"}, "ground_state": {"method": "r²SCAN+rVV10", "program": "dft", "energy_above_hull_meV_per_atom": 468, "magnetic_order": "none"}, "notes_on_the_results": {"notes": ["Electrons, whose edge lies at Γ: 0.78 mₑ at 4° from [10−1], 18.4 at 30° from a and 150 at 5° from the normal to the ac plane, with a harmonic mean of 2.23. Their density-of-states mass, with all bands and valleys, is 6.69 mₑ. At the edge's own wavevector, the next band lies 0.29 eV higher. Among the states within 0.1 eV of the edge, that vertical distance falls to about 0.18 eV.", "Holes, whose edge lies at a point near k = (0.38, 0.3, 0.42): 28.9 mₑ at 20° from the normal to the bc plane, 40.8 at 12° from c and 130 at 28° from b, with a harmonic mean of 44.9. Their density-of-states mass, with all bands and valleys, is 13.6 mₑ. At the edge's own wavevector, the next band lies 0.35 eV lower. Among the states within 0.1 eV of the edge, that vertical distance falls to about 0.27 eV.", "HSE06 puts the conduction bottom near k = (0.2, 0.09, 0.31), so the electrons' masses may differ from these.", "HSE06 puts the valence top near k = (0.2, 0.09, 0.31), so the holes' masses may differ from these.", "The gap of these bands, 1.35 eV, is well under HSE06's with spin–orbit coupling, 2.40, so their edges may be other states than the real ones, or have other shapes.", "The remaining notes are on the crystal's structure and ground state.", "Its volume ends 9% smaller than in the measured structure from which it began. The calculation leaves out thermal and zero-point expansion."], "on_the_method": {"known_error": "We have no test on bands as narrow as its holes', whose masses depend strongly on the functional, and whose real carriers often hop as small polarons."}}, "run_times": {"this_property": ["r²SCAN+rVV10 single point with band energies, 6 runs (70 atoms, 16 k-points): from 12 s (bands at 2 k-points) to 2.8 min (bands at 320 k-points) on 16 vCPUs (AMD EPYC), summing to 8.9 min.", "BoltzTraP2, band interpolation and Boltzmann transport (70 atoms, 4 bands, 566 irreducible k-points): 5 s on 4 vCPUs (AMD EPYC).", "Together these used 2.4 vCPU-hours."]}}